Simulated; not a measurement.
{"formula": "Al2TiBr8", "space_group": "Pnnm", "property": "relaxed structure and formation energy", "method": {"name": "r²SCAN+U+rVV10 (U = 1.4 eV on Ti)", "program": "dft", "known_error": "On oxides and halides with a U in our tests, it missed measured formation enthalpies by 0.03 eV per atom and volumes by 2% on average. Its competing phases and elements may have used any of our builds. Put on one zero, their energies agreed within 0.13 meV per atom in nine of ten, but about one magnetic run in fifty ended in another state."}, "notes": ["The hull is built from a list of measured and predicted phases of these elements, in the same method. Most of those were relaxed by a learned potential and then loosely by DFT, which in a few left the potential's cell as it was.", "The energies of the metals with a U, and of O₂, F₂ and Cl₂, each have a shift that is fitted to measured formation enthalpies.", "A label such as Br1 counts that element's sites, in the structure's order.", "The formation energy is relative to fcc Al, Ti's fitted energy and solid Br₂.", "Its gap is called direct or indirect in the zone of the magnetic cell, which is twice as large as the crystal's primitive cell and folds its bands.", "In our tests on five chlorides and bromides, the gap in r²SCAN with a U was up to 1.5 eV too narrow.", "r²SCAN+U+rVV10 can choose the wrong magnetic order, or give one to a crystal that really has none."], "caution": "Some of these results are doubtful; see the notes after them.", "structure": {"cell": {"a": 6.307, "b": 13.264, "c": 8.048}, "sites": [["Al", "4g", 0.3974, 0.1786, 0], ["Ti", "2a", 0, 0, 0], ["Br", "4g", 0.2323, 0.8247, 0], ["Br", "4g", 0.2803, 0.3398, 0], ["Br", "8h", 0.2376, 0.5874, 0.2747]], "relaxed_in": "r²SCAN+U+rVV10 (U = 1.4 eV on Ti)", "before_relaxation": {"source": "a measured one from the Crystallography Open Database", "space_group": "Pnn2", "cell": {"a": 6.274, "b": 12.801, "c": 8.676}, "sites": [["Al", "4c", 0.105, 0.3135, 0], ["Ti", "2a", 0, 0, 0.499], ["Br", "4c", 0.2131, 0.1459, 0.986], ["Br", "4c", 0.2349, 0.1796, 0.49], ["Br", "4c", 0.2388, 0.4065, 0.7794], ["Br", "4c", 0.243, 0.4075, 0.1926]]}}, "values": {"formation_energy_eV_per_atom": -1.309, "energy_above_hull_meV_per_atom": 0, "band_gap_eV": 2.41, "gap_is_direct": true, "least_direct_gap_eV": 2.41, "density_g_per_cm3": 3.66, "volume_Å3_per_atom": 30.6, "magnetic_order": "antiferromagnetic", "kind_of_order_is_decided_in_this_method": true, "net_moment_μB_per_formula_unit": 0.0, "dimensions_of_bonding": 1, "is_polar": false, "nearest_neighbours_Å": {"Al–Br": 2.26, "Ti–Br": 2.71}, "neighbours": {"Al": "4 Br (1 at 2.26 and 3 at 2.34 Å) [AlBr₄ tetrahedron, angles 102 to 112°]", "Ti": "6 Br (4 at 2.71 and 2 at 2.75 Å) [TiBr₆ octahedron, angles 84 to 96°]", "Br1": "1 Al at 2.34 Å and 1 Ti at 2.75 Å (Al–Br–Ti 123°)", "Br2": "1 Al at 2.26 Å", "Br3": "1 Al at 2.34 Å and 1 Ti at 2.71 Å (Al–Br–Ti 86°)"}, "shortest_distances_of_other_pairs_Å": {"Al–Ti": 3.45}, "lowest_mixture_of_other_formulas": [{"formula": "AlBr3", "space_group": "C2/m", "share_of_atoms": 0.727, "formation_energy_eV_per_atom": -1.246, "structure_is_by_analogy": true}, {"formula": "TiBr2", "space_group": "P-3m1", "share_of_atoms": 0.273, "formation_energy_eV_per_atom": -1.465, "structure_is_from": "the Materials Project"}], "energy_above_that_mixture_meV_per_atom": -4}, "measured": ["The calculation began from the structure of COD 1535640 (Troyanov et al., Zhurnal Neorganicheskoi Khimii 35, 882, 1990)."], "notes_on_the_results": {"notes": ["DFT reaches this structure both by itself and after a learned potential has taken the relaxation's first steps. No distortion of lower symmetry was looked for, except any that an order of spins or orbitals brings, so the crystal may be unstable against one.", "The crystal's relaxation began in space group Pnn2 with 22 atoms in the primitive cell, and ended within 0.03 Å of the higher symmetry of space group Pnnm.", "Through its 4 Br, Al shares an edge with 1 Ti, and a corner with 1 Ti. Through its 6 Br, Ti shares edges with 2 Al, and corners with 2 Al.", "The strongest bonds, judged by their lengths, form chains, and the shortest contact between those is Br–Br at 3.85 Å.", "The AlBr₃ in the mixture lies 26 meV per atom below a measured form, which is in space group P2_1/c (COD 1557154).", "Another structure of this formula, one from the Materials Project in space group C2/c, is level with the crystal, and has nearly the same volume.", "Occupations of the d shells' natural orbitals, out of 1 for each spin, with U = 1.4 eV on Ti: Ti, majority 0.99, 0.98, 0.15, 0.14, 0.05 and minority 0.13, 0.12, 0.04, 0.03, 0.02.", "The electrons with a U may settle in several states, and this is the lowest that a search found in this cell."]}, "run_times": {"relaxation_and_ground_state": ["The learned potential PET-MAD, first guess at the structure, which DFT may not use (22 atoms): 11 s on 4 vCPUs (AMD EPYC).", "r²SCAN+U+rVV10 single point, 20 runs (spin-polarised): from 7 s (22 atoms, 18 k-points, light settings) to 47 s (44 atoms, 30 k-points, light settings) on 16 vCPUs (AMD EPYC), summing to 7.0 min.", "r²SCAN+U+rVV10 single point, 2 runs (22 atoms, light settings): 16 s (18 k-points) and 29 s (16 k-points, spin-polarised) on 4 vCPUs (AMD EPYC).", "r²SCAN+U+rVV10 search for the lowest filling of the orbitals, 2 runs (22 atoms, 4 k-points, spin-polarised, light settings): 85 to 86 s each on 4 vCPUs (AMD EPYC).", "r²SCAN+U+rVV10 search for the lowest filling of the orbitals (44 atoms, 4 k-points, spin-polarised, light settings): 29 s on 16 vCPUs (AMD EPYC).", "r²SCAN+U+rVV10 relaxation, 10 runs (spin-polarised): from 14 s (22 atoms, 18 k-points, 2 steps) to 83 s (44 atoms, 8 k-points, 8 steps) on 16 vCPUs (AMD EPYC), summing to 6.2 min.", "r²SCAN+U+rVV10 single point with band energies, 2 runs (44 atoms, 32 k-points, spin-polarised): 66 s (bands at 10 k-points) and 2.3 min (bands at 36 k-points) on 16 vCPUs (AMD EPYC).", "Together these used 4.8 vCPU-hours."]}}